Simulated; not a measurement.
{"title": "Ligand's removal by a hydrogen atom, on θ-TaN(0001), with a full layer of NH in the places of the next N: first Ta(NMe₂)₅ binds at N–H and loses NMe₂ as HNMe₂; and in this step an H atom takes the grafted group's NMe₂, as HNMe₂", "sort": "ligand's removal by a hydrogen atom", "process": "Steps of this sort occur in a plasma's half-cycle of atomic layer deposition. These molecules and this surface are one of many combinations that were calculated for comparison, and need not be a working process.", "equation": "N–Ta(NMe₂)₄* + H → N–Ta(NMe₂)₃* + HNMe₂", "notation": "A star marks what is bound to the surface. The atoms before a grafted atom count the surface's hydrogens that its ligands have taken, and it may be bonded to more. NMe₂ is dimethylamido.", "surface": "θ-TaN(0001), with a full layer of NH in the places of the next N, carrying the product of N–H* + Ta(NMe₂)₅ → N–Ta(NMe₂)₄* + HNMe₂. Its Ta atom is bonded to one N of the face's own", "molecules": ["Ta(NMe₂)₅, pentakis(dimethylamido)tantalum (PDMAT)", "H, hydrogen atom", "HNMe₂, dimethylamine"], "series": [{"series": "on several surfaces: first Ta(NMe₂)₅ binds at X–H and loses NMe₂ as HNMe₂; and in this step an H atom takes the grafted group's NMe₂, as HNMe₂", "what_changes": "the surface", "here": "θ-TaN(0001), with a full layer of NH in the places of the next N"}, {"series": "on θ-TaN(0001), with a full layer of NH in the places of the next N: first TaL₅ binds at N–H and loses L as HL; and in this step an H atom takes the grafted group's L, as HL", "what_changes": "the ligand L", "here": "NMe₂"}], "method": {"slab": "The slab was cut from the bulk crystal, with 7 atomic layers, and Ta outermost on both sides. The lowest 3 are held at the bulk's places. The cell has r²SCAN+rVV10's own lattice constants. θ-TaN has the structure of WC, and isn't the usual hexagonal phase, ε. Barrier films are mostly cubic or amorphous. The full, ordered layer is an idealised ending. For this record DFT relaxed all but the 36 held atoms of the slab's 144 (Ta₄₉C₈H₃₅N₅₂), in a periodic cell of 10.15 by 10.15 Å at 120° (0.89 nm²) that is 27.5 Å high.", "dft": "Plane-wave PAW DFT in our DFT code, with a cutoff of 510 eV (around which the plane waves fade out), a 3×3 mesh of k-points shifted from Γ by 0.5 and 0.5 of a step, Gaussian smearing of 0.2 eV and a dipole correction. Each gas is one molecule in a box, at the same cutoff. Structures were converged on r²SCAN+rVV10's own forces, to 0.03 eV/Å unless a doubt says otherwise, by our optimiser, in which a learned potential only chooses the next point. Each energy is then a single point with a search for lower electronic states, magnetic ones included. The values in rev-vdW-DF2 and RPBE are such single points on r²SCAN+rVV10's structures, and not those methods' own minima or saddles. RPBE has no dispersion term, so can put a state that dispersion binds, as it does a large adsorbed molecule, far too high.", "search": "Paths were searched with the potential PET-MAD (PET-MAD-S 1.6, learned from r²SCAN without spin), with D3(BJ) added. From 4 choices of reacting atoms it relaxed 160 poses with the bonds half made, tried to climb from 4 of them to saddles, and drove the bonds from 52 other starts, and found 0 paths. A path, or another reaction altogether, may exist.", "zero_point_terms": "They are harmonic, from the vibrations of 15 atoms at and around the reacting bonds, with all the others held. Each is for r²SCAN+rVV10's own states, and needn't suit a method whose value is between others.", "warnings": "The optimiser's points go through the program's interface for dynamics, which can warn of a trajectory's energy whenever the search jumps to an unrelated structure. A real change of electronic state at a given structure shows against its single point, and is then listed as a doubt."}, "known_errors": ["This sort of step hasn't been checked against measurements. Where 17 of our saddles' energies from the gas were set against experiments, mostly for small molecules on silicon and metals, r²SCAN+rVV10 was off by 0.38 eV on average (70% of their mean size), and too low in 16. On the same structures the error was 0.30 eV (55%) in rev-vdW-DF2, 0.28 eV (51%) in RPBE.", "In 97 random steps of this kind, searched with one potential, a second search with twice the tries found a path more than 0.1 eV lower, or one with no barrier, in 16, where barriers averaged 0.9 eV. Three slower ones hadn't ended, and neither search can find a mechanism that wasn't among its routes.", "On our structures, mostly of non-metals, VASP's single points repeated 133 of r²SCAN+rVV10's barriers to 0.008 eV on average (1% of their mean size), and 159 reaction energies to 0.012 eV (1%). A finer k-mesh moved such values by under 0.01 eV on average (under 1%), and by 0.17 eV at most.", "Energies are electronic ones, extrapolated to no smearing, with no zero-point, thermal or entropy terms and no spin–orbit coupling. They hold for this slab and coverage, and the slab's size wasn't varied for this case."], "doubts": ["Some of these results are doubtful; see the notes after them."], "reacting_bonds": {"where_the_product's_search_began": "at the ligand's N", "bonds_to_form": ["H145–N137"], "bonds_free_to_break_or_stay": ["Ta108–N137"]}, "outcome": "No path for this step was found, so the barrier is unknown. One search ended thus: “The search with the potential found no path.” The product is the lowest that a separate search with the potential found, relaxed by DFT.", "values": [{"quantity": "barrier", "definition": "No path was found.", "eV": null}, {"quantity": "reaction energy"}], "notes": ["In rev-vdW-DF2 the atoms' moments differ much from r²SCAN+rVV10's in the surface before the step and the surface after the step.", "In RPBE the atoms' moments differ much from r²SCAN+rVV10's in the surface before the step and the surface after the step."], "states": {"about": "All of these are r²SCAN+rVV10's, unless a key names another method. An atom's number is its place in the cell, and a bonded neighbour is any atom within about 1.3 times the sum of the covalent radii, which at a saddle can be a mere contact. Atoms' moments are Hirshfeld's. Where a molecule has no bound empty level, its LUMO is a state of its box. A d band's centre is taken from 10 eV below the Fermi level to 5 eV above. The dipole is the whole cell's, and is positive where its positive end is on top.", "in_order": [{"state": "the surface before the step", "is": "a minimum", "lengths_Å": {"Ta108–N137": 2.03}, "bonded_neighbours_Å": {"Ta108": "N85 1.97, N137 2.03, N128 2.03, N119 2.14, N110 2.14", "N137": "C138 1.44, C136 1.45, Ta108 2.03"}, "bader_charges_e": {"Ta108": 2.63, "N137": -1.21}, "moments_muB": {"cell": -0.51, "Ta108": 0.0, "N137": 0.0}, "work_function_eV": 3.3, "d_band_centres_from_the_fermi_level_eV": {"Ta108": 0.31}, "dipole_e_Å": 0.95}, {"state": "the arriving gas", "is": "an atom of H", "bonded_neighbours_Å": {"H145": "none"}, "bader_charges_e": {"H145": 0.0}, "moments_muB": {"molecule": 1.0, "H145": 1.0}}, {"state": "the surface after the step", "is": "a minimum", "bonded_neighbours_Å": {"Ta108": "N85 2.02, N119 2.02, N110 2.04, N128 2.07, N102 2.27, N106 2.52"}, "bader_charges_e": {"Ta108": 2.64}, "moments_muB": {"cell": -0.4, "Ta108": -0.01}, "work_function_eV": 2.97, "dipole_e_Å": 1.11, "other_bonds_since_the_reactants": "Ta82–H103, N102–Ta108 and N106–Ta108 formed"}, {"state": "the leaving gas", "is": "a molecule of C₂H₇N", "lengths_Å": {"H145–N137": 1.01}, "bonded_neighbours_Å": {"N137": "H145 1.01, C138 1.45, C136 1.45", "H145": "N137 1.01"}, "bader_charges_e": {"N137": -1.03, "H145": 0.34}, "homo_lumo_gap_eV": {"r²SCAN+rVV10": 5.15}}]}, "structures": {"about": "Positions in Å of the reacting groups and the atoms that hold them, with the vacuum along +z. The slab is periodic in its plane, so two bonded atoms may be printed a cell apart. The minima and saddles are r²SCAN+rVV10's.", "the surface before the step": "N85 -1.69 5.86 16.07; N102 -4.23 4.37 15.84; N106 -1.73 2.92 15.86; Ta108 -1.71 5.89 18.03; N110 0.01 7.04 18.58; N119 -3.44 4.77 18.59; N128 -0.68 4.42 18.97; C136 -2.87 7.23 20.39; N137 -2.75 7.38 18.95; C138 -3.34 8.63 18.56; H139 -2.73 6.19 20.70; H140 -2.14 7.86 20.92; H141 -3.87 7.53 20.72; H142 -4.41 8.65 18.81; H143 -2.89 9.49 19.10; H144 -3.23 8.80 17.50", "the surface after the step": "N85 -1.70 5.82 15.96; N102 -4.17 4.46 16.03; N106 -1.69 2.96 15.98; Ta108 -2.49 4.80 17.51; N110 -0.81 5.05 18.65; N119 -3.68 6.10 18.50; N128 -2.96 3.17 18.70"}, "notes_on_the_results": {"doubts": ["The program warned of the electronic state or energy of the surface before the step (unconfirmed state).", "The program warned of the electronic state or energy of the surface after the step (changed order, unconfirmed state)."]}, "run_times": ["search for the lowest product with the learned potential PET-MAD and D3(BJ), 2 runs (145 to 154 atoms): 472 to 1,194 s each on 16 vCPUs (AMD EPYC).", "first guesses at the step's saddles with the learned potential PET-MAD and D3(BJ) (154 atoms): 645 s on 16 vCPUs (Intel Xeon).", "relaxations with a learned potential, and not DFT (144 atoms): 62 s on one shared H100.", "checks of the proposed structures with the learned potential PET-MAD and D3(BJ) (154 atoms): 70 s on 8 vCPUs (Intel Xeon).", "r²SCAN+rVV10 relaxation in our DFT code, with the learned potential PET-MAD choosing the steps (108 atoms): 159 s on 16 vCPUs (AMD EPYC).", "r²SCAN+rVV10 single point in our DFT code, with a search for lower electronic states (108 atoms): 7,406 s on 16 vCPUs (AMD EPYC).", "r²SCAN+rVV10 relaxation of a molecule in our DFT code, with the learned potential PET-MAD choosing the steps (46 atoms): 51 s on 16 vCPUs (AMD EPYC).", "r²SCAN+rVV10 single point of a molecule in our DFT code, with a search for lower electronic states (46 atoms): 48 s on 16 vCPUs (AMD EPYC).", "r²SCAN+rVV10 relaxation in our DFT code, with the learned potential PET-MAD choosing the steps, 11 runs (135 to 144 atoms): 2,698 to 11,972 s each on 32 vCPUs (AMD EPYC, Intel Xeon).", "r²SCAN+rVV10 single point in our DFT code, with a search for lower electronic states, 11 runs (135 to 144 atoms): 2,668 to 13,201 s each on 32 vCPUs (AMD EPYC, Intel Xeon).", "search for the step's paths with the learned potential PET-MAD and D3(BJ) (145 atoms): 8,085 s on 16 vCPUs (Intel Xeon).", "r²SCAN+rVV10 relaxation of a molecule in our DFT code, with the learned potential PET-MAD choosing the steps, 3 runs (1 to 10 atoms): 25 to 35 s each on 8 vCPUs (AMD EPYC).", "r²SCAN+rVV10 single point of a molecule in our DFT code, with a search for lower electronic states, 3 runs (1 to 10 atoms): 30 to 35 s each on 8 vCPUs (AMD EPYC, AMD EPYC 9755).", "rev-vdW-DF2 single point of a molecule in our DFT code, with a search for lower electronic states, 2 runs (1 to 10 atoms): 10 to 23 s each on 8 vCPUs (AMD EPYC).", "RPBE single point of a molecule in our DFT code, with a search for lower electronic states, 2 runs (1 to 10 atoms): 7 to 14 s each on 8 vCPUs (AMD EPYC).", "rev-vdW-DF2 single point in our DFT code, with a search for lower electronic states, 4 runs (135 to 144 atoms): 440 to 772 s each on 32 vCPUs (AMD EPYC, Intel Xeon).", "RPBE single point in our DFT code, with a search for lower electronic states, 4 runs (135 to 144 atoms): 476 to 1,496 s each on 32 vCPUs (AMD EPYC, Intel Xeon).", "r²SCAN+rVV10 force constants by finite differences in our DFT code, 4 runs (135 to 144 atoms): 4,977 to 8,556 s each on 32 vCPUs (AMD EPYC, Intel Xeon).", "r²SCAN+rVV10 force constants by finite differences in our DFT code, 2 runs (1 to 10 atoms): 24 to 219 s each on 8 vCPUs (AMD EPYC).", "r²SCAN+rVV10 search for saddles and their ends in our DFT code, with the learned potential PET-MAD choosing the steps (145 atoms): 17,645 s on 32 vCPUs (AMD EPYC)."]}